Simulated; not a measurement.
{"step": "Al(CH3CH(CH2)CH3)Cl2* → AlCl2* + CH3CH(CH2)CH3*", "abbreviations": {"CH3CH(CH2)CH3": "isobutyl, C4H9"}, "face": "NiAl(110)", "about": "Part of a network of reactions for the thermal atomic layer deposition of NiAl on itself. The slab was cut from the crystal at rev-vdW-DF2's lattice (a = 2.881 Å), and is 6.2 Å thick, with its lowest 50% of atoms held and Al and Ni outermost. In rev-vdW-DF2 it had the lowest surface energy of 8 endings of 5 low-index faces that aren't polar, each in its smallest cell, at chemical potentials midway between those of the film's equilibria with its two neighbouring solids. In rev-vdW-DF2's tests of this slab with Cl, CO and an adatom, a finer k-mesh than the energies' moved an energy of adsorption by up to 0.02 eV (1.2%), a wider cell (where the site was the same) by 0.01 eV (1.1%), and more held layers by 0.04 eV (2.9%), where the percentages are of those energies' mean size.", "method": "Plane-wave PAW DFT in our DFT code. rev-vdW-DF2 made the structures and vibrations, from starts that learned potentials proposed, and r²SCAN+rVV10, optB88-vdW and RPBE are single points on those structures. optB88-vdW is close kin to rev-vdW-DF2, so their agreement shows little, and RPBE has no dispersion, so it binds large fragments too weakly. A star marks what is adsorbed. Each fragment is alone in its cell on a clean face, where a film that grows is crowded and rough. Energies are electronic, with no zero-point energy unless they say so. The slab is Al32Ni32, with its lowest 32 atoms held, in a cell of 0.94 nm² by 25 Å, with a dipole correction. Its k-mesh is 2×2 shifted for structures and 3×3 for energies, which are extrapolated from a Gaussian smearing of 0.2 eV. Each energy had a search for lower electronic states. rev-vdW-DF2's also tested for a magnet, and the other methods have spin only where it found one. Wavenumbers are with the slab held still, so by the reduced mass the stretch of a bond to one of its atoms is too low, by up to about half where that atom is much the lighter. Reactants and products are each at their lowest found, and apart, from runs that aren't among those timed here. Free molecules and solids were relaxed in rev-vdW-DF2 too, in cells and meshes of their own, and each method has one cutoff for them and the slab. Atoms count as bonded within 1.22 times the sum of their covalent radii plus 0.1 Å, and hollows of different stacking aren't told apart.", "search": "The learned potential PET-MAD began 18 scans and 40 guesses with the bonds half made, and refined the lowest, which it also tried at 24 other places. Another learned potential climbed from 32 copies of the lowest tops. DFT tried 5 of the lowest paths, and a lower one may exist. Moves between sites and conformers are taken to be faster than the step. One calculator jumped between all these structures, which is the likely cause of any warning on its trajectory's energy.", "known_errors": ["Against 15 barriers of small molecules on Ru, Rh, Ir and NiAl, derived from measurements (three are those of functionals that match molecular beams, one of them RPBE), the mean absolute error was 0.41 eV (46% of the mean size) in rev-vdW-DF2, 0.50 (55%) in r²SCAN+rVV10, 0.35 (39%) in optB88-vdW and 0.16 (18%) in RPBE. On average rev-vdW-DF2 put the 7 from the gas 0.56 eV (77%) too low, the 5 splittings on the surface 0.29 eV (31%) too low and the 3 recombinations 0.28 eV (22%) too high. In rev-vdW-DF2, 29 differences between them of over 0.2 eV (0.87 on average) were 58% off, and 86% had the right sign. So rev-vdW-DF2 missed our pass mark (0.2 eV and 25%, with differences under 50% off and 85% right in sign). RPBE met it. Trends between faces are barely tested. No measured case had a halogen, a precursor or a large ligand, or was on Mo or a silicide.", "In all 26 whole reactions that were checked against tabulated enthalpies (of metal halides, carbonyls and RuO₄), all four methods put the way from the gaseous precursor to the film too far uphill, by a mean 1.6 to 1.9 eV a molecule (47% to 57% of the mean size). Their spread doesn't show this error, and how it's shared among the steps is unknown.", "A random 162 steps were searched again on PET-MAD alone, about three times as hard and from another seed. In rev-vdW-DF2 its top was over 0.1 eV lower (about 14% of a typical barrier) in 24, and that much higher in 11. Only 10 of the lower ones were converged saddles that lead to the products, and those were at most 0.5 eV lower.", "As a test of the program alone, VASP made r²SCAN+rVV10 single points on the same structures for 1099 steps of smaller fragments without spin. Its barriers differed from our DFT code's by a mean 0.004 eV (0.6% of their mean size), and by at most 0.03."], "outcome": "The top is a saddle that was converged on DFT's forces, with a negative curvature along its mode. DFT relaxations from its two sides gave the structures before and after it. Those could stop at 0.05 eV/Å, so either may be a shelf and no true minimum.", "top_above_the_reactants_eV": {"rev-vdW-DF2": 0.74, "r²SCAN+rVV10": 0.74, "optB88-vdW": 0.75, "RPBE": 0.74, "range": "0.01 eV, 1% of their mean size (0.01 eV without RPBE)"}, "top_above_the_free_molecule_eV": {"rev-vdW-DF2": -1.04, "r²SCAN+rVV10": -1.18, "optB88-vdW": -1.11, "RPBE": 0.31, "range": "1.49 eV, 164% of their mean size (0.14 eV without RPBE)", "signs": "differ, but only by RPBE's"}, "reaction_energy_eV": {"rev-vdW-DF2": 0.55, "r²SCAN+rVV10": 0.44, "optB88-vdW": 0.64, "RPBE": 0.45, "range": "0.20 eV, 38% of their mean size (0.20 eV without RPBE)", "signs": "agree"}, "rates": {"about": "By transition-state theory, at kT/h over the highest in free energy of the top and the two sides, with no tunnelling, diffusion or count of equivalent paths. Where two fragments meet, a constant is per site, and is to be multiplied by both coverages. The adsorbate's atoms vibrate harmonically on a rigid slab, with imaginary modes and those under 50 cm⁻¹ raised to that, which understates the entropy of what is loosely bound.", "°C": [200, 300, 400], "forward": {"rev-vdW-DF2_zero_point_change_to_the_top_eV": -0.02, "rev-vdW-DF2_prefactor_over_the_top_at_300_°C_per_s": "5.5e+12", "log10_rate_constant_per_s": {"rev-vdW-DF2": [5.1, 6.5, 7.4], "r²SCAN+rVV10": [5.1, 6.4, 7.4], "optB88-vdW": [5.0, 6.4, 7.3], "RPBE": [5.1, 6.5, 7.4], "range": [0.1, 0.1, 0.1], "range_without_RPBE": [0.1, 0.1, 0.1]}}, "backward": {"rev-vdW-DF2_zero_point_change_to_the_top_eV": 0.0, "rev-vdW-DF2_prefactor_over_the_top_at_300_°C_per_s": "1.2e+12", "log10_rate_constant_per_s": {"rev-vdW-DF2": [10.2, 10.5, 10.7], "r²SCAN+rVV10": [9.0, 9.5, 9.9], "optB88-vdW": [11.0, 11.2, 11.3], "RPBE": [9.1, 9.6, 10.0], "range": [2.0, 1.7, 1.4], "range_without_RPBE": [2.0, 1.7, 1.4]}}, "from_the_gas": {"about": "Of an ideal gas that is trapped at every collision, and then either leaves or takes this step, on 15 sites a nm².", "collisions_per_site_and_s_at_10_Pa": [6500.0, 5900.0, 5400.0], "log10_chance_per_collision": {"rev-vdW-DF2": [0.0, 0.0, 0.0], "r²SCAN+rVV10": [0.0, 0.0, 0.0], "optB88-vdW": [0.0, 0.0, 0.0], "RPBE": [-8.9, -8.2, -7.7], "range": [8.9, 8.2, 7.7], "range_without_RPBE": [0.0, 0.0, 0.0]}}}, "in_rev-vdW-DF2": {"apart": {"Al(CH3CH(CH2)CH3)Cl2*": "Al to 2 Al and 1 Ni; Cl to 1 Al (×2)", "AlCl2*": "Al to 2 Al and 2 Ni; Cl to 1 Al", "CH3CH(CH2)CH3*": "C to 1 Al and 1 Ni"}, "along_the_path": {"before": {"eV_against_the_top_on_the_structures_mesh": -0.73, "parting_Al1–C2_Å": 1.98, "bonded": "Al to 2 Al and 1 Ni; Cl to 1 Al (×2)"}, "top": {"eV_against_the_top_on_the_structures_mesh": 0.0, "parting_Al1–C2_Å": 2.87, "bonded": "Al to 2 Al and 1 Ni; C to 1 Al; Cl to 1 Al"}, "after": {"eV_against_the_top_on_the_structures_mesh": -0.2, "parting_Al1–C2_Å": 3.96, "bonded": "Al to 2 Al and 2 Ni; C to 1 Al; Cl to 1 Al"}}, "at_the_top": {"bonds_to_the_slab_Å": {"Al1–Ni(s)": [2.26], "Al1–Al(s)": [2.99, 3.06], "C2–Al(s)": [2.08], "Cl15–Al(s)": [2.68]}, "own_bonds_Å": {"C2–C5": 1.54, "C5–C7": 1.53, "C5–C11": 1.52, "Al1–Cl15": 2.22, "Al1–Cl16": 2.12}, "bader_charge_e": -0.29, "bader_charges_e": {"Al1": 2.04, "C2": -0.64, "C5": 0.07, "C7": 0.02, "C11": 0.01, "Cl15": -0.83, "Cl16": -0.81}, "work_function_eV": {"clean": 4.89, "with_it": 5.03}, "d_band_centre_of_the_bonded_atoms_when_clean_eV": -1.53, "largest_move_of_a_slab_atom_Å": 0.34, "wavenumbers_cm-1": "65i 34 40 46 69 80 92 104 116 131 158 215 233 254 301 363 390 402 507 516 571 791 887 928 939 992 1035 1139 1148 1184 1268 1282 1343 1350 1366 1419 1429 1441 1443 2636 2841 2890 2902 2922 2960 2988 2990 2994", "structure_Å": "Al1 0.00 0.00 2.03; C2 0.27 -2.84 2.37; H3 0.38 -2.01 3.10; H4 -0.79 -3.13 2.44; C5 1.18 -3.98 2.87; H6 1.33 -4.70 2.02; C7 0.51 -4.79 3.99; H8 -0.45 -5.22 3.65; H9 1.15 -5.62 4.31; H10 0.31 -4.15 4.86; C11 2.55 -3.48 3.29; H12 3.03 -2.89 2.48; H13 2.48 -2.81 4.17; H14 3.23 -4.31 3.55; Cl15 2.10 0.21 2.71; Cl16 -1.33 0.39 3.64; Al(s) 0.53 -2.50 0.34; Al(s) 2.24 -0.17 0.06; Ni(s) -0.31 -0.14 -0.20"}}, "notes": ["No barrier was sought between the gas and its adsorbed state."], "run_times": ["a search for a fragment's poses with the learned potential PET-MAD (80 atoms): 1,308 s on 16 vCPUs (Intel Xeon).", "a search for a step's saddles with the learned potential PET-MAD (80 atoms): 1,128 s on 16 vCPUs (Intel Xeon).", "rev-vdW-DF2 search for a saddle and its ends in our DFT code, with the learned potential PET-MAD choosing the steps, 2 runs (80 atoms): 390 to 885 s each on 16 vCPUs (AMD EPYC).", "rev-vdW-DF2 relaxation of a slab in our DFT code (64 atoms): 23 s on 16 vCPUs (AMD EPYC).", "rev-vdW-DF2 single point on a slab in our DFT code, with a search for lower electronic states, 3 runs (64 to 80 atoms): 12 to 360 s each on 16 vCPUs (AMD EPYC, Intel Xeon).", "r²SCAN+rVV10 single point on a slab in our DFT code, with a search for lower electronic states, 2 runs (64 to 80 atoms): 68 to 224 s each on 16 vCPUs (AMD EPYC, Intel Xeon).", "optB88-vdW single point on a slab in our DFT code, with a search for lower electronic states, 2 runs (64 to 80 atoms): 25 to 76 s each on 16 vCPUs (AMD EPYC).", "RPBE single point on a slab in our DFT code, with a search for lower electronic states, 2 runs (64 to 80 atoms): 17 to 25 s each on 16 vCPUs (AMD EPYC).", "searches for saddles and their ends with a learned potential, and not DFT (80 atoms): 32 s on one shared H100.", "rev-vdW-DF2 force constants of an adsorbate by finite differences in our DFT code, 3 runs (80 atoms): 330 to 463 s each on 16 vCPUs (AMD EPYC, Intel Xeon)."]}